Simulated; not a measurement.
{"formula": "Ca2ZrO4", "space_group": "Pbam", "property": "point defect", "of": {"defect": "interstitial Ca"}, "method": {"name": "HSE06 supercell at one k-point, with the atoms held where r²SCAN left them after a search in PBEsol, and corrected for its size", "program": "VASP 6.6.1, with our DFT code for the band gap and the permittivities, and pydefect 0.10.1 for the correction", "known_error": "This sort of defect wasn't checked systematically, but donors' levels deeper than 0.1 eV were 0.3 eV from measured ones on average, and anion vacancies' 0.5 eV."}, "notes": ["Charges from +2 to 0 were calculated, in a supercell of 84 atoms whose images lie 11.4 Å apart. There, at one mean-value k-point, away from Γ, VASP relaxed seven defect structures with PBEsol, and then, with r²SCAN, the best at each charge that the defect held. A relaxation stops, often at its first step in the second functional, once it is predicted to gain under 4 meV more in the first or 8 meV in the second, and that gain is counted. One that runs out of steps may have up to 50 meV left. The size correction (after Kumagai and Oba) uses a static permittivity of 13 to 25 by axis.", "Only its likeliest places were calculated, so a lower one may have been missed. Only the nearest neighbours are listed, so longer bonds may be left out.", "The remaining notes are on the crystal's structure and ground state.", "The gap in r²SCAN is typically 20 to 30% too narrow, by our tests."], "caution": "Some of these results are doubtful; see the notes after them.", "values": {"host_band_gap_eV": 5.46, "stable_charges": [2, 1, 0], "further_charges_may_be_stable": true, "transition_levels": [{"charges": "+2/+1", "above_valence_band_eV": 4.71, "below_conduction_band_eV": 0.75}, {"charges": "+1/0", "above_valence_band_eV": 5.13, "below_conduction_band_eV": 0.34}]}, "structure": {"cell": {"a": 5.716, "b": 9.854, "c": 3.289}, "sites": [["Ca", "4g", 0.0667, 0.3197, 0], ["Zr", "2b", 0, 0, 0.5], ["O", "4g", 0.2293, 0.0439, 0], ["O", "4h", 0.1389, 0.8055, 0.5]], "relaxed_in": "r²SCAN", "starting_structure": "a calculated one from the Open Quantum Materials Database"}, "ground_state": {"method": "r²SCAN", "program": "our DFT code", "energy_above_hull_meV_per_atom": 0, "magnetic_order": "none"}, "notes_on_the_results": {"notes": ["VASP then ran HSE06 on three of the defect's structures and on the perfect cell, with the atoms held. Those are the states that were stable in r²SCAN or might become so, and the hybrid hasn't tested any other charge. The valence-band top is the perfect cell's highest level, moved by r²SCAN's step from its k-point to the true top, and the gap of 5.5 eV is HSE06's by our DFT code.", "As the Fermi level rises through the gap, the defect's charge goes from +2 to +1, then 0. (+2/+1) lies 4.71 eV above the valence-band top and 0.75 eV below the conduction-band bottom. (+1/0) lies 5.13 eV above the valence-band top and 0.34 eV below the conduction-band bottom. No negative state was found to be stable in the gap.", "Counting from the valence-band top, the study from r²SCAN's energies, in the same gap, has (+2/+1) at 4.60 eV; (+1/0) at 5.03 eV.", "At a charge of +2, it has 5 O at 2.24 to 2.59 Å and 2 Ca at 2.68 Å. At a charge of +1, with one unpaired electron and 63% of the atoms' spin on one Zr, it has 4 O at 2.23 to 2.36 Å and 2 Ca at 2.71 Å. At a charge of 0, it has 5 O at 2.18 to 2.54 Å.", "No run was made at a negative charge, since the search stops where PBEsol shows no level of the defect's own for more electrons, so such a state isn't ruled out.", "HSE06 often makes so wide a gap too narrow, by a few tenths of an eV or, in the widest, by over 2 eV, so levels may lie further from one edge or both than is given, and one just inside the true gap may be missed.", "The remaining notes are on the crystal's structure and ground state.", "Learned potentials relaxed some other structures of this formula and put them higher, and DFT didn't calculate them, so one may still be lower."]}, "run_times": {"this_property": ["Our DFT code, r²SCAN single point (14 atoms, 60 k-points): 12 s on 4 vCPUs (Intel Xeon Platinum 8259CL).", "Our DFT code, HSE06 single point with band energies (14 atoms, 30 k-points, bands at 1 k-point): 30 s on 16 vCPUs (AMD EPYC).", "Our DFT code, r²SCAN single point with band energies (14 atoms, 135 k-points, bands at 4 k-points): 13 s on 4 vCPUs (Intel Xeon 6975P-C).", "Our DFT code, r²SCAN DFPT Γ-point phonons, permittivity and Born charges with their ground state (14 atoms, 60 k-points, further k-points of its own for the field's response): 68 s on 4 vCPUs (Intel Xeon 6975P-C).", "pydefect, finite-size charge corrections, 9 runs: 2 to 3 s each on 4 vCPUs, summing to 19 s.", "Its runs, timed or not, include those on the perfect crystal, and the semilocal search for the defect's structures."]}}